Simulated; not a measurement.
{"property": "hyperfine couplings of a paramagnetic defect, as ESR and ENDOR would see them", "host": "monoclinic ZrO₂", "formula": "ZrO2", "defect": "vanadium (V, which isn't a vacancy) on a site of Zr", "symbol": "V_Zr", "charge": 0, "spin_S": "1/2", "method": "Every coupling is calculated by DFT, and not measured, in the plane-wave PAW program VASP 6.6.1 (a patched build), with the tensors as in Szász, Hornos, Marsman and Gali (Phys. Rev. B 88, 075202). Each is under its method's name: the screened hybrid HSE06; DD-PBE0, an unscreened hybrid with a share of 1/ε∞ = 0.206 of exact exchange (with ε∞ from r²SCAN in our DFT code); the meta-GGA r²SCAN; or the GGA PBEsol. With less exact exchange a trapped carrier tends to spread further. The cell has 144 sites, on r²SCAN's lattice from our DFT code, with the Γ point alone, a cutoff of 400 eV and the PAW files O, V_pv and Zr_sv_GW. The starting structure and the spin came from an earlier search over sites, shapes and spins, in r²SCAN and HSE06 in our DFT code. HSE06 relaxed it at that spin, aiming at forces under 0.05 eV/Å. Each method was then made self-consistent at that one structure and spin, from HSE06's orbitals. The contact term includes VASP's perturbative term for the core's polarisation at O and V, which VASP finds with a GGA's potential in every method. It leaves out the frozen core's polarisation at Zr. The calculation is scalar-relativistic, with no spin–orbit coupling, and so has no g shift and no orbital term. It has no vibrations either. Nuclear spins, moments and abundances are from EasySpin's table, after Stone (IAEA INDC(NDS)-0658 and 0650). For V the quadrupole moment is from Stone's later table (INDC(NDS)-0833).", "lab_check": "For transition-metal guests' own nuclei, the method missed its check against 28 measured couplings: HSE06's median error in a coupling's size was 39%, with 8 within 30%. DD-PBE0's was 39%, r²SCAN's 51% and PBEsol's 48%. Even the 16 d³ and d⁵ ions of V to Fe, which have little orbital moment, were all too small in size in HSE06, by 30 to 57%. The 5 d⁷ and d⁸ ions of Co, Ni and Cu, whose orbital term is left out, were all too large, by 15 to 216%. For nuclei other than transition-metal guests' own, the method passed its check against 73 measured couplings of 45 centres: HSE06's median error in a coupling's size was 7%, with 65 within 30%. DD-PBE0's was 7%, r²SCAN's 10% and PBEsol's 19%. HSE06's median error in 16 measured quadrupole couplings' sizes was 8%, and 58 of 71 centres had the point group of their source's model. Signs weren't checked, and many of the measured values were read from abstracts or from others' tables. Another 8 measured centres have no finished calculation.", "known_error": "In tests in HSE06 on a few centres, the largest coupling of the atom with the most spin changed by up to 7% in a cell twice as large (5 centres, in SiC, AlN, Si₃N₄ and HfO₂), by up to 3% with a higher cutoff and finer grids (9 centres), and by under 1% when relaxed further (10). In the first two of those tests, weaker couplings changed by up to 11% and 6%. All of those were at the Γ point. For five more centres in smaller cells of InGaZnO₄, In₂O₃ and ZnO, three of them at a mean-value point, the higher cutoff and finer grids changed none by over 4%. In narrower gaps the spin reaches further, and the errors are larger: for Se⁺ in Si, in PBEsol, 512 sites on a mesh changed the nearest Si's coupling by about 20%, and a weaker one by over a factor of two. Each PAW file was tested on a few small radicals or free ions, against all-electron X2C in PySCF in the same functional, with the coupling's operator by our own code. Each isotope below has VASP's error in a for the worst test with s-like spin, and for the worst with pure p or d spin, whose a comes from polarisation alone, where there was such a test. Those errors are percentages of the all-electron HSE06 value, and a positive one lies on the side away from zero. With p or d spin, much of r²SCAN's and PBEsol's difference from HSE06 in a is this error in the core's treatment, so b and the atoms' spins compare the functionals more fairly. The field gradients weren't tested in that way. Quadrupole couplings of B, Zn, Ga, Ge and In may be somewhat off. Searching 47 defects again, with three times the random moves, found a state that was over 0.1 eV lower at 5 of their 154 stable charges (3%), all in oxides.", "definitions": "Couplings are for H = S·A·I, with the state's whole spin S, and include the sign of the isotope's magnetic moment. The isotropic part a is the contact term. The axial part b is half of the dipolar principal value of largest size, so an axial tensor has a + 2b along its axis and a − b across it. At g = 2, 28.0 MHz splits a line by 1 mT. Vzz is the electric field gradient's principal value of largest size, and η is |Vxx − Vyy|/|Vzz|. In the methods other than HSE06, b and Vzz are from the principal values whose axes lie nearest to HSE06's. An atom's spin is the net spin, in electrons, of all the space that is nearer to it than to any other atom, so a vacancy's is shared among its neighbours. The parts by angular momentum are those within its PAW sphere, which misses much of a diffuse orbital and can take in some of a neighbour's. Places are in Å from the defect's middle. They and the axes are in the Cartesian frame of the primitive cell below. A small v is a vacancy.", "notes": ["Spin lies in the d shell of V. Except in high-spin d⁵ and octahedral d³, the missing orbital term can change its couplings by up to a factor of three, or even their sign.", "A small a of Zr is rough, and wasn't used in finding the point group. The couplings were calculated with VASP's fine grid doubled. "], "structure_in_HSE06": {"in_words": "One V lies on a 7-fold site of Zr, with 6 O at 1.76 to 2.35 Å.", "atoms_as_element_x_y_z_spin": ["V 0.00 0.00 0.00 1.01", "O -0.87 1.29 0.82 -0.05", "O -1.44 -1.18 -0.20 0.01", "O -0.56 0.58 -1.71 0.00", "O 1.67 1.02 -0.77 0.01", "O 0.85 -1.42 1.49 0.00", "O 1.29 -1.62 -1.11 0.00", "O 1.45 1.15 1.95 0.01"]}, "spin_on_all_atoms_by_element": {"HSE06": {"O": -0.02, "V": 1.0, "Zr": 0.01}, "DD-PBE0": {"O": -0.01, "V": 1.0, "Zr": 0.01}, "r²SCAN": {"O": -0.02, "V": 1.0, "Zr": 0.02}, "PBEsol": {"O": 0.02, "V": 0.95, "Zr": 0.03}}, "isotopes": {"⁵¹V": {"I": "7/2", "γ/2π_MHz/T": 11.213, "Q_barn": -0.052, "natural_abundance_percent": 99.75, "tests_on_radicals": {"with pure d spin": {"all_electron_a_in_HSE06_MHz": -278, "VASP's_error_percent": {"HSE06": 1, "PBEsol": 5}}}}, "⁹¹Zr": {"I": "5/2", "γ/2π_MHz/T": -3.975, "Q_barn": -0.176, "natural_abundance_percent": 11.22, "tests_on_radicals": {"with pure d spin": {"all_electron_a_in_HSE06_MHz": 241, "VASP's_error_percent": {"HSE06": 16, "r²SCAN": 58}}, "with s-like spin": {"all_electron_a_in_HSE06_MHz": -255, "VASP's_error_percent": {"HSE06": -12, "r²SCAN": -9, "PBEsol": -10}}, "VASP's_error_in_b_in_HSE06_percent": 0}}, "¹⁷O": {"I": "5/2", "γ/2π_MHz/T": -5.774, "Q_barn": -0.0256, "natural_abundance_percent": 0.038, "tests_on_radicals": {"with s-like spin": {"all_electron_a_in_HSE06_MHz": -275, "VASP's_error_percent": {"HSE06": 3, "r²SCAN": 15, "PBEsol": 6}}, "with pure p spin": {"all_electron_a_in_HSE06_MHz": -58.8, "VASP's_error_percent": {"HSE06": 5, "r²SCAN": 69, "PBEsol": 19}}, "VASP's_error_in_b_in_HSE06_percent": 2}}}, "about_the_shells": "No symmetry was imposed on the runs. The approximate point group has those of the crystal's operations that keep the nearby atoms within 0.07 Å (0.2 Å in a flexible network, if its bonds match), and the main spins and their couplings within 15%, in HSE06 or on a mesh if one was run. Spins and tensors are averaged over it, since the supercell and its k-point often have less symmetry than the defect. Where they split like nuclei by more than that, the group found is too low. A shell is the nuclei of one element that lie about as far from the defect's middle and whose principal values match within about 5% of the largest, by symmetry or by chance. Its values are their mean, and its place, neighbours and axis are those of one of them. Only the defect's own atoms, those with the most spin and the most strongly coupled are given, and none that lies nearly as close to the defect's image in the next cell. The values are for one frozen structure, whose spin can be gathered on fewer atoms than ESR finds. A real centre that hops or tunnels between like distortions shows their average, and one on another of the host's sites may differ.", "approximate_point_group": "C1", "shells": [{"nucleus": "⁵¹V", "count": 1, "role": "the defect's own and the one with the most spin in HSE06", "place_Å": "0.00 0.00 0.00", "neighbours": "6 O at 1.76 to 2.35 Å", "spin_on_each_atom": {"HSE06": 1.005, "DD-PBE0": 0.998, "r²SCAN": 1.0, "PBEsol": 0.955}, "spin_in_its_sphere_in_HSE06": {"s": 0.007, "p": 0.007, "d": 0.984}, "isotropic_a_MHz": {"HSE06": -126, "DD-PBE0": -125, "PBEsol": -114}, "core's_part_of_a_in_HSE06_MHz": -254, "axial_b_MHz": {"HSE06": -109, "DD-PBE0": -108, "r²SCAN": -99.8, "PBEsol": -99.0}, "principal_values_in_HSE06_MHz": [-345, -61.6, 28.1], "axis_of_b_in_HSE06": "-0.21 0.76 0.62", "quadrupole_coupling_eQVzz/h_MHz": {"HSE06": -12.3, "DD-PBE0": -12.0, "r²SCAN": -10.9, "PBEsol": -10.3}, "η_in_HSE06": 0.48}, {"nucleus": "⁹¹Zr", "count": 1, "place_Å": "-2.30 -0.52 -2.08", "from_the_nearest_atom_with_the_most_spin_Å": 3.15, "neighbours": "7 O at 2.04 to 2.29 Å", "spin_on_each_atom": {"HSE06": 0.002, "DD-PBE0": 0.002, "r²SCAN": 0.003, "PBEsol": 0.004}, "spin_in_its_sphere_in_HSE06": {"s": 0.002, "d": 0.001}, "isotropic_a_MHz": {"HSE06": -15.0, "DD-PBE0": -16.1, "r²SCAN": -13.8, "PBEsol": -17.5}, "axial_b_MHz": {"HSE06": -1.07, "DD-PBE0": -1.09, "r²SCAN": -0.98, "PBEsol": -1.2}, "principal_values_in_HSE06_MHz": [-17.1, -14.3, -13.5], "axis_of_b_in_HSE06": "0.80 0.12 0.59", "quadrupole_coupling_eQVzz/h_MHz": {"HSE06": -23.7, "DD-PBE0": -23.6, "r²SCAN": -23.4, "PBEsol": -23.1}, "η_in_HSE06": 0.02}, {"nucleus": "¹⁷O", "count": 1, "place_Å": "-0.87 1.29 0.82", "from_the_nearest_atom_with_the_most_spin_Å": 1.76, "neighbours": "1 V at 1.76 Å and 2 Zr at 2.27 to 2.28 Å", "spin_on_each_atom": {"HSE06": -0.046, "DD-PBE0": -0.043, "r²SCAN": -0.05, "PBEsol": -0.033}, "spin_in_its_sphere_in_HSE06": {"s": -0.002, "p": -0.046}, "isotropic_a_MHz": {"HSE06": 8.53, "DD-PBE0": 7.57, "r²SCAN": 10.0, "PBEsol": 4.96}, "core's_part_of_a_in_HSE06_MHz": -7.54, "axial_b_MHz": {"HSE06": 3.46, "DD-PBE0": 3.42, "r²SCAN": 3.67, "PBEsol": 3.15}, "principal_values_in_HSE06_MHz": [15.4, 7.38, 2.76], "axis_of_b_in_HSE06": "-0.48 -0.61 0.63", "quadrupole_coupling_eQVzz/h_MHz": {"HSE06": -1.82, "DD-PBE0": -1.73, "r²SCAN": -1.57, "PBEsol": -1.26}, "η_in_HSE06": 0.54}, {"nucleus": "¹⁷O", "count": 1, "place_Å": "-1.44 -1.18 -0.20", "from_the_nearest_atom_with_the_most_spin_Å": 1.87, "neighbours": "1 V at 1.87 Å and 2 Zr at 2.09 to 2.18 Å", "spin_on_each_atom": {"HSE06": 0.014, "DD-PBE0": 0.015, "r²SCAN": 0.014, "PBEsol": 0.021}, "spin_in_its_sphere_in_HSE06": {"s": -0.001, "p": 0.002}, "isotropic_a_MHz": {"HSE06": 4.3, "DD-PBE0": 4.11, "r²SCAN": 1.76, "PBEsol": 4.62}, "core's_part_of_a_in_HSE06_MHz": 0.74, "axial_b_MHz": {"HSE06": -6.36, "DD-PBE0": -6.34, "r²SCAN": -6.32, "PBEsol": -6.23}, "principal_values_in_HSE06_MHz": [12.5, 8.86, -8.41], "axis_of_b_in_HSE06": "-0.27 0.73 -0.63", "quadrupole_coupling_eQVzz/h_MHz": {"HSE06": -2.43, "DD-PBE0": -2.36, "r²SCAN": -2.18, "PBEsol": -1.96}, "η_in_HSE06": 0.44}, {"nucleus": "⁹¹Zr", "count": 1, "place_Å": "0.64 2.12 -2.46", "from_the_nearest_atom_with_the_most_spin_Å": 3.31, "neighbours": "7 O at 2.07 to 2.28 Å", "spin_on_each_atom": {"HSE06": 0.003, "DD-PBE0": 0.003, "r²SCAN": 0.005, "PBEsol": 0.007}, "spin_in_its_sphere_in_HSE06": {"s": 0.001, "d": 0.002}, "isotropic_a_MHz": {"HSE06": -7.58, "DD-PBE0": -7.72, "r²SCAN": -6.73, "PBEsol": -8.06}, "axial_b_MHz": {"HSE06": -0.78, "DD-PBE0": -0.79, "r²SCAN": -0.75, "PBEsol": -0.93}, "principal_values_in_HSE06_MHz": [-9.13, -7.04, -6.57], "axis_of_b_in_HSE06": "0.03 0.89 -0.45", "quadrupole_coupling_eQVzz/h_MHz": {"HSE06": -29.5, "DD-PBE0": -29.5, "r²SCAN": -29.2, "PBEsol": -29.4}, "η_in_HSE06": 0.13}, {"nucleus": "¹⁷O", "count": 1, "place_Å": "-0.56 0.58 -1.71", "from_the_nearest_atom_with_the_most_spin_Å": 1.9, "neighbours": "1 V at 1.90 Å and 2 Zr at 2.09 to 2.10 Å", "spin_on_each_atom": {"HSE06": 0.001, "DD-PBE0": 0.003, "r²SCAN": 0.004, "PBEsol": 0.007}, "spin_in_its_sphere_in_HSE06": {"s": -0.001, "p": -0.007}, "isotropic_a_MHz": {"HSE06": 3.72, "DD-PBE0": 3.45, "r²SCAN": 1.73, "PBEsol": 3.46}, "core's_part_of_a_in_HSE06_MHz": -0.91, "axial_b_MHz": {"HSE06": -4.37, "DD-PBE0": -4.33, "r²SCAN": -4.21, "PBEsol": -4.29}, "principal_values_in_HSE06_MHz": [9.1, 7.08, -5.02], "axis_of_b_in_HSE06": "0.93 0.36 -0.12", "quadrupole_coupling_eQVzz/h_MHz": {"HSE06": -2.17, "DD-PBE0": -2.12, "r²SCAN": -1.99, "PBEsol": -1.83}, "η_in_HSE06": 0.49}, {"nucleus": "¹⁷O", "count": 1, "place_Å": "1.45 1.15 1.95", "from_the_nearest_atom_with_the_most_spin_Å": 2.69, "neighbours": "3 Zr at 2.07 to 2.17 Å", "spin_on_each_atom": {"HSE06": 0.006, "DD-PBE0": 0.006, "r²SCAN": 0.006, "PBEsol": 0.007}, "spin_in_its_sphere_in_HSE06": {"s": 0.001, "p": 0.004}, "isotropic_a_MHz": {"HSE06": -5.0, "DD-PBE0": -5.05, "r²SCAN": -5.68, "PBEsol": -5.49}, "core's_part_of_a_in_HSE06_MHz": 0.59, "axial_b_MHz": {"HSE06": -1.33, "DD-PBE0": -1.32, "r²SCAN": -1.3, "PBEsol": -1.22}, "principal_values_in_HSE06_MHz": [-7.67, -3.75, -3.59], "axis_of_b_in_HSE06": "0.40 0.43 0.81", "quadrupole_coupling_eQVzz/h_MHz": {"HSE06": 1.69, "DD-PBE0": 1.65, "r²SCAN": 1.57, "PBEsol": 1.41}, "η_in_HSE06": 0.36}, {"nucleus": "¹⁷O", "count": 1, "place_Å": "0.85 -1.42 1.49", "from_the_nearest_atom_with_the_most_spin_Å": 2.23, "neighbours": "3 Zr at 2.14 to 2.34 Å and 1 V at 2.23 Å", "spin_on_each_atom": {"HSE06": 0.004, "DD-PBE0": 0.004, "r²SCAN": 0.005, "PBEsol": 0.006}, "spin_in_its_sphere_in_HSE06": {"p": -0.003}, "isotropic_a_MHz": {"HSE06": 2.72, "DD-PBE0": 2.59, "r²SCAN": 0.56, "PBEsol": 2.9}, "core's_part_of_a_in_HSE06_MHz": -0.46, "axial_b_MHz": {"HSE06": -1.87, "DD-PBE0": -1.89, "r²SCAN": -1.9, "PBEsol": -2.03}, "principal_values_in_HSE06_MHz": [5.71, 3.48, -1.02], "axis_of_b_in_HSE06": "0.90 0.35 -0.25", "quadrupole_coupling_eQVzz/h_MHz": {"HSE06": -1.62, "DD-PBE0": -1.6, "r²SCAN": -1.52, "PBEsol": -1.52}, "η_in_HSE06": 0.31}], "agreement_between_methods": {"about": "Each is against HSE06. The overlap is 1 − Σ|s − s′|/Σ(|s| + |s′|) over all atoms, and is 1 where their spins are the same. The counts and the mean are over the shells above that have a principal value of 5 MHz or more in HSE06, and the mean is of the changes' sizes, in the principal value whose axis lies nearest to that of HSE06's largest. DD-PBE0 has nearly HSE06's share of exact exchange in this host, so their agreement is little test.", "DD-PBE0": {"overlap_of_the_atoms'_spins": 0.99, "shells_with_the_same_sign_of_a": "8 of 8", "same_strongest_shell": true, "mean_change_in_the_largest_principal_value_percent": 3}, "r²SCAN": {"overlap_of_the_atoms'_spins": 0.99, "shells_with_the_same_sign_of_a": "8 of 8", "same_strongest_shell": true, "mean_change_in_the_largest_principal_value_percent": 15}, "PBEsol": {"overlap_of_the_atoms'_spins": 0.95, "shells_with_the_same_sign_of_a": "8 of 8", "same_strongest_shell": true, "mean_change_in_the_largest_principal_value_percent": 10}}, "host_crystal": {"space_group": "P2_1/c", "primitive_cell_Å": ["5.1534 0.0000 -0.0098", "0.0000 5.2249 0.0000", "-0.8617 0.0000 5.2606"], "supercell_matrix": [[-1, -2, -1], [1, -2, 1], [-2, 1, 1]], "nearest_image_Å": 12.5}, "run_times": ["a rough start in PBEsol or PBEsol+U, an HSE06 relaxation, and the couplings in HSE06 and then in the three other methods, in VASP (144 atoms): 12,674 s on 16 vCPUs (AMD EPYC)."]}